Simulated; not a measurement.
{"material": "amorphous Bi₂₈Ti₇Te₆₅ oxide", "nominal_atomic_percent": {"Bi": 9.79, "O": 65.03, "Te": 22.73, "Ti": 2.45}, "how_its_cells_were_made": "The learned potential PET-MAD-S 1.6 cooled 6 melts of about 102 atoms (starting temperature 3400 to 4100 K) at 75 to 89 K/ps, with its pressure corrected to DFT's, to 45% of their starting temperature, and then to 300 K in a few ps. VASP, in r²SCAN+rVV10 without spin, then relaxed each glass's atoms and volume at 0 K. Springs kept the hot anions from pairing. So fast a quench leaves more disorder than a real glass has, and the composition may really crystallise or unmix.", "cell": "Number 1 of 6. One cell's values scatter about the glass's.", "atoms_in_the_cell": {"Bi": 10, "O": 65, "Te": 23, "Ti": 2}, "structure": {"method": "A learned potential's quench, last relaxed in r²SCAN+rVV10 by our DFT code.", "cubic_cell_side_angstrom": 11.758, "positions_angstrom": {"Bi": [[7.81, 2.71, 2.12], [10.34, 9.21, 2.08], [8.5, 6.01, 3.62], [4.93, 0.52, 4.06], [6.43, 3.73, 5.21], [4.6, 9.2, 11.35], [7.8, 7.74, 11.46], [0.56, 10.72, 4.72], [7.6, 11.09, 11.1], [11.11, 9.46, 10.14]], "O": [[9.48, 2.3, 3.59], [4.92, 1.58, 6.08], [4.39, 1.76, 8.49], [7.61, 4.52, 10.32], [7.11, 4.39, 3.23], [2.35, 0.05, 2.74], [4.23, 4.11, 6.96], [9.05, 9.54, 11.31], [0.64, 1.28, 4.53], [8.6, 9.66, 5.68], [11.17, 8.11, 0.33], [10.99, 0.03, 9.34], [2.56, 8.63, 6.81], [2.43, 6.21, 8.35], [6.92, 1.77, 10.2], [6.17, 3.51, 0.64], [2.1, 8.95, 0.52], [7.26, 1.89, 7.35], [10.3, 10.99, 3.92], [8.66, 7.08, 9.49], [7.63, 10.92, 3.27], [9.82, 1.23, 7.17], [0.34, 0.76, 1.53], [4.37, 1.9, 11.3], [8.48, 8.25, 2.97], [11.31, 10.9, 6.69], [6.57, 9.06, 10.36], [3.53, 6.93, 2.09], [4.68, 4.92, 4.45], [3.53, 10.15, 4.8], [11.2, 8.64, 5.22], [8.94, 4.32, 5.4], [5.42, 6.85, 11.73], [0.63, 9.81, 2.58], [8.23, 11.55, 9.04], [3.33, 2.08, 4.16], [6.8, 9.41, 1.19], [6.45, 2.01, 3.78], [6.96, 6.35, 5.18], [9.42, 0.55, 0.13], [1.0, 4.16, 6.61], [2.86, 5.94, 11.17], [10.31, 5.18, 10.77], [4.8, 11.12, 10.12], [11.41, 2.75, 8.71], [4.55, 9.41, 2.39], [2.38, 3.35, 8.85], [10.45, 2.86, 0.74], [3.73, 8.11, 9.56], [1.37, 9.8, 9.08], [5.06, 6.62, 6.98], [11.75, 7.76, 7.66], [7.35, 5.42, 7.78], [9.21, 7.12, 6.48], [1.69, 6.61, 4.14], [8.93, 4.93, 1.5], [4.25, 7.64, 4.68], [6.43, 6.91, 2.46], [11.22, 4.54, 3.74], [2.9, 11.45, 0.19], [0.88, 7.49, 10.18], [0.03, 10.82, 11.68], [3.87, 11.13, 7.27], [6.21, 11.23, 5.71], [11.0, 7.17, 2.91]], "Te": [[3.19, 8.49, 3.31], [3.75, 5.88, 5.77], [5.7, 0.36, 7.4], [1.77, 1.82, 3.13], [10.19, 8.75, 6.86], [5.07, 5.92, 1.61], [1.23, 7.28, 0.24], [6.72, 9.03, 3.02], [11.68, 6.5, 4.57], [3.22, 2.56, 7.17], [5.81, 3.22, 10.61], [3.85, 6.2, 9.59], [3.4, 0.59, 10.34], [7.14, 7.07, 6.88], [11.17, 1.1, 11.62], [8.54, 1.63, 8.71], [10.39, 3.23, 4.93], [8.87, 5.24, 9.16], [10.65, 4.72, 0.8], [0.73, 4.3, 8.44], [11.6, 0.77, 7.75], [8.64, 11.34, 4.84], [4.2, 9.43, 6.41]], "Ti": [[1.63, 8.19, 8.43], [1.44, 10.85, 1.25]]}}, "density": {"method": "The volume that VASP's r²SCAN+rVV10 gave after the learned potential's quench.", "known_error": "It was 4% from the measured density (root mean square) in 45 oxide glasses and dense films.", "g_per_cm3": 6.29}, "thermal_conductivity": {"method": "Calculated by the harmonic theory of Allen and Feldman, in r²SCAN+rVV10 without spin, by our plane-wave PAW DFT code. That relaxed the cell's atoms again at its volume, to 0.003 eV/Å, and found its force constants by perturbation theory, at 500 eV and Γ. They were interpolated to 4×4×4 wavevectors, with the long-ranged forces of the Born charges. A mode's diffusivity sums its couplings to the others by the heat flux, and we gave that sum's delta function a Gaussian's standard deviation of 0.89 meV, which is four spacings of the lower half of the modes. The modes have Bose–Einstein statistics, and the structure is frozen at every temperature. Anharmonicity, the long free paths of sound waves, any electrons' heat and a film's interfaces are left out.", "known_error": "It usually reads low, and it failed its check on films. For about 55 bulk oxide glasses at room temperature, it gave a median 0.8 of the measured value, and 0.65 to 1.1 for eight in ten. About a quarter of those were measured as diffusivities, which we multiplied by our own heat capacities. For 19 oxide and nitride films the median was 0.8 too, but that range was 0.5 to 1.6, and it predicted the changes between one laboratory's films no better than assuming none. In–Zn and In–Ga–Zn oxides read 0.45 to 0.75, and no oxide of Hf or Zr could be checked. Other temperatures are nearly unchecked, and the cold values can be much lower still, as Si₃N₄'s was at 100 K.", "at_300_k_w_per_m_k": 0.49, "along_x_y_and_z_at_300_k_w_per_m_k": [0.506, 0.488, 0.477], "by_temperature_w_per_m_k": {"100 K": 0.27, "150 K": 0.355, "200 K": 0.416, "250 K": 0.459, "300 K": 0.49, "400 K": 0.529, "500 K": 0.551, "600 K": 0.564}}, "dielectric_response": {"method": "Perturbation theory in r²SCAN+rVV10 by our DFT code, on a shifted 2×2×2 mesh, with the ions' part from the harmonic modes at Γ. One soft mode can dominate that part in a cell.", "known_error": "These weren't themselves checked against measurements. In 356 oxide cells both constants were a median 2% above those of a method in VASP, whose static constant erred by about 25% against measured oxides. That one was 1.6 to 1.8 times too high for five of nine films with much La or Zr, and only 0.4 to 0.6 of the four highest measured constants, those of Nb₂O₅, SrTa₂O₆, LaLuO₃ and a bismuth borate.", "electronic_dielectric_constant": 4.67, "static_dielectric_constant": 22.8, "mean_born_charges_e": {"Bi": 4.33, "O": -2.3, "Te": 4.17, "Ti": 5.09}}, "run_times": ["r²SCAN+rVV10 relaxation, perturbation theory with a field and Allen–Feldman sums in our DFT code (100 atoms): 845 s on 16 vCPUs (AMD EPYC)."]}